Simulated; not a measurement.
{"material": "amorphous SiO₂/largely crystalline HfO₂ with an oxide layer of 75% Ti and 25% Mg", "family": "dipole layers between amorphous silica and largely crystalline hafnia", "design": {"dopant": "Mg", "codopant": "Ti", "share": 75}, "added_cations_1e14_per_cm2": {"Mg": 1.81, "Ti": 5.44}, "method": "Learned potentials made this structure. NEP89 quenched the two films, and PET-MAD relaxed them, and then, with every mass set to 25 u, melted the middle of the stack at 5000 K, held it at 3200 K for 4.5 ps, cooled it to 1400 K in 9 ps and then to 100 K, and relaxed it. r²SCAN at 500 eV (PAW, Γ point, dipole correction) then relaxed it for up to 12 steps, towards 0.12 eV/Å. Atoms tagged 0 stayed where the potentials put them, and those tagged 2 moved as one body. The undoped stacks' and crystalline oxides' values were calculated beforehand in the DFT code, with the same PAW files. A threshold shift is the vacuum step of a blank, which is the same stack with a layer of HfO₂, less this stack's.", "check_against_measurements": "This method missed its check: for six elements, differences between mean shifts were 0.32 V off, where 0.25 was allowed and predicting no change gives 0.44. That supports a large change's direction, and not its size. The other quantities are unchecked. Measured with Ti alone, in other stacks: about +0.25 V for 1 nm of its oxide (Maeng et al., Applied Physics Letters 96, 082905, 2010).", "limits": "There is no silicon channel, gate metal or fixed charge, and the layer was put at the interface by hand. The potentials have no explicit long-range electrostatics. PET-MAD's energies favour large dipoles more than r²SCAN's do, so it probably exaggerates differences between layers. The slab's free faces can set its gap. The melt's height is fixed by an assumed volume for each oxide, which the added thickness mostly repeats.", "note": "This is one small glass. Its step scatters from glass to glass by 0.6 to 1.2 V, depending on the layer, so only the mean of many is a prediction. A state's shares are as the DFT code divides it among the atoms, and another division would give other shares.", "zero_of_the_shifts": "The blank only adds HfO₂ to HfO₂, which should shift nothing, yet its vacuum step lies 0.26 ± 0.05 V from that of the stack with no layer, for an unknown cause. So the zero of these shifts is unsure by about that much, and those from the blank were mostly more negative than the measured ones. This layer's mean shift is negative from the blank and positive from the stack with no layer, so the calculation doesn't show which way it moves a threshold.", "threshold_shift_of_all_cells_V": {"mean": -0.209, "standard_error": 0.064, "cells": 125, "mean_from_the_stack_with_no_layer": 0.057}, "r2SCAN": {"vacuum_step_hafnia_less_silica_eV": -1.126, "slab_gap_eV": 2.65, "highest_filled_state_shares": {"O": 0.95, "Si": 0.0, "Hf": 0.05, "Mg": 0.0, "Ti": 0.0}, "lowest_empty_state_shares": {"O": 0.22, "Si": 0.0, "Hf": 0.03, "Mg": 0.0, "Ti": 0.75}, "threshold_shift_V": -0.651, "largest_force_left_eV_per_angstrom": 0.064, "dopants": {"Mg": {"effective_coordination_number": 4.75, "oxygen_bond_angstrom": 2.031, "share_of_its_oxygens_on_Si": 0.7, "share_of_its_oxygens_on_Hf": 0.3}, "Ti": {"effective_coordination_number": 5.0, "oxygen_bond_angstrom": 1.906, "share_of_its_oxygens_on_Si": 0.33, "share_of_its_oxygens_on_Hf": 0.67}}, "Si_O_Si_bridges": 42, "oxygens_on_one_Si": 12, "O_O_bonds": 0}, "structure_from_the_learned_potentials": {"cell_angstrom": [10.5, 10.5, 29.0], "elements": "O O Si O Si Si Si O O O O Si O O O O O O O Si O Si O Si O Si Si O O Si O Si O O O O O Si O O Si O Si Si O O Si O O O O Si Si O O O Si O Si O O O O O O O O Si O Si Si O O O O O Hf O O Hf Hf Hf O O Hf O O O O O Hf O O Hf Hf Hf Hf O O O O O Hf O Hf O O O Hf O O O O O O O Hf Hf Hf Hf Hf O Hf Hf O O O O O O Hf O O Hf O O O Hf O O Hf O O O O O O O O O Mg O O Ti Mg Ti O O O Ti O O O Ti Ti Ti", "tags": "1010111001001001011010101001001001000011101110100000010011100111011000101121211111112112222112121211112112212112222211111121211111112111122111111111111111111111111111", "positions_angstrom": [[3.671, 1.294, 10.017], [4.858, 1.587, 7.657], [4.949, 6.774, 9.557], [4.294, 5.002, 6.735], [1.045, 10.332, 12.231], [4.093, 2.684, 13.527], [3.568, 7.192, 14.111], [9.667, 4.363, 6.14], [8.791, 8.791, 8.283], [0.538, 1.193, 11.413], [9.619, 6.216, 7.803], [8.195, 3.984, 6.76], [4.512, 3.673, 12.303], [8.882, 0.385, 5.188], [7.023, 5.058, 6.404], [8.967, 2.767, 10.691], [2.601, 3.229, 5.924], [3.67, 1.362, 12.712], [8.696, 0.832, 12.458], [2.325, 1.642, 6.024], [3.623, 5.682, 14.627], [7.65, 1.052, 6.034], [1.242, 0.214, 13.822], [9.894, 7.629, 8.539], [4.325, 7.66, 12.773], [5.708, 5.776, 6.992], [1.197, 8.036, 6.264], [10.096, 7.78, 14.71], [0.794, 8.129, 7.861], [0.125, 5.529, 6.709], [5.05, 10.042, 11.536], [8.999, 10.402, 8.289], [2.305, 1.253, 7.628], [2.397, 6.061, 17.166], [0.942, 1.291, 5.282], [7.701, 0.554, 7.586], [5.988, 5.991, 8.58], [3.509, 1.893, 8.534], [6.045, 10.229, 15.787], [5.712, 7.812, 10.556], [5.426, 4.629, 11.407], [0.524, 9.231, 5.411], [5.435, 8.545, 11.99], [3.716, 0.449, 11.399], [7.681, 0.864, 17.309], [8.339, 3.732, 8.357], [0.602, 6.836, 13.886], [3.242, 3.494, 8.544], [4.696, 9.592, 7.1], [5.389, 7.23, 6.33], [7.774, 2.646, 5.981], [4.857, 0.524, 6.399], [4.173, 8.086, 7.008], [8.896, 5.263, 10.576], [3.883, 7.493, 8.502], [3.593, 0.827, 5.415], [8.15, 3.955, 9.979], [3.584, 3.419, 16.855], [9.626, 6.517, 11.297], [1.544, 5.079, 7.369], [6.196, 0.616, 5.501], [2.463, 9.941, 11.522], [0.294, 6.261, 12.389], [10.164, 7.422, 10.094], [0.556, 6.672, 5.643], [9.083, 0.326, 9.838], [2.014, 7.683, 13.869], [10.387, 0.167, 5.768], [2.803, 8.039, 6.147], [2.924, 4.26, 7.139], [9.462, 1.305, 11.074], [10.269, 0.291, 7.379], [5.003, 2.865, 20.35], [8.457, 1.076, 21.0], [6.041, 4.541, 21.988], [5.047, 5.81, 17.49], [1.766, 6.287, 22.965], [7.412, 5.888, 19.113], [0.827, 5.488, 14.791], [1.747, 6.074, 19.176], [7.028, 6.341, 17.197], [4.948, 3.814, 18.21], [5.263, 1.664, 17.683], [8.313, 7.983, 21.085], [9.451, 1.038, 22.743], [0.065, 2.617, 14.101], [9.862, 9.743, 18.173], [6.04, 1.04, 21.995], [8.237, 2.788, 23.089], [3.096, 8.039, 22.926], [6.929, 6.293, 21.37], [3.112, 7.875, 19.121], [0.463, 4.538, 19.383], [1.766, 9.784, 22.968], [4.045, 8.072, 21.099], [6.93, 2.789, 21.37], [1.293, 2.471, 19.218], [8.235, 6.283, 23.085], [7.465, 2.875, 19.392], [4.998, 6.304, 20.564], [7.37, 9.988, 19.415], [2.546, 6.26, 21.096], [9.453, 4.539, 22.73], [3.976, 9.83, 17.622], [6.573, 2.137, 16.042], [3.092, 1.036, 22.916], [0.015, 2.78, 22.026], [6.558, 3.932, 16.898], [6.93, 9.79, 21.373], [8.487, 4.57, 20.995], [3.299, 4.544, 19.252], [8.235, 9.784, 23.096], [0.014, 6.286, 22.029], [0.014, 9.784, 22.038], [6.039, 8.04, 21.997], [0.726, 4.534, 23.802], [4.054, 4.578, 21.176], [3.976, 1.029, 21.06], [6.082, 10.091, 17.926], [8.87, 4.317, 18.982], [9.742, 4.232, 15.351], [1.639, 1.556, 17.36], [9.452, 8.039, 22.738], [9.897, 9.214, 16.209], [3.094, 4.54, 22.914], [1.404, 9.007, 16.829], [3.087, 1.287, 19.216], [2.541, 9.75, 21.038], [5.883, 8.076, 17.716], [8.512, 9.885, 14.61], [3.943, 7.566, 17.322], [4.995, 9.819, 20.368], [0.726, 1.039, 23.812], [8.92, 0.877, 18.985], [8.083, 8.291, 16.606], [1.007, 3.576, 16.238], [8.916, 5.151, 16.997], [1.765, 2.786, 22.963], [0.725, 8.033, 23.81], [6.22, 5.558, 12.477], [1.259, 9.408, 18.933], [0.569, 7.659, 19.36], [0.484, 0.755, 19.763], [2.47, 2.793, 21.088], [8.614, 5.163, 13.997], [10.318, 0.71, 15.773], [8.47, 7.278, 12.156], [6.582, 3.924, 10.473], [3.028, 0.791, 15.534], [9.832, 2.591, 18.38], [8.645, 9.246, 12.608], [4.422, 5.573, 10.522], [10.473, 9.186, 12.132], [7.014, 8.902, 15.129], [2.346, 9.49, 15.052], [3.464, 1.066, 17.335], [2.756, 3.155, 14.38], [6.67, 6.921, 15.081], [8.307, 2.546, 15.091], [2.527, 4.631, 15.787], [6.671, 8.678, 13.08], [3.929, 8.21, 15.344], [5.34, 2.413, 14.523], [7.434, 6.356, 13.459], [9.36, 1.281, 14.25], [1.454, 1.815, 15.373]]}, "structure_after_r2SCAN": {"cell_angstrom": [10.5, 10.5, 29.0], "elements": "O O Si O Si Si Si O O O O Si O O O O O O O Si O Si O Si O Si Si O O Si O Si O O O O O Si O O Si O Si Si O O Si O O O O Si Si O O O Si O Si O O O O O O O O Si O Si Si O O O O O Hf O O Hf Hf Hf O O Hf O O O O O Hf O O Hf Hf Hf Hf O O O O O Hf O Hf O O O Hf O O O O O O O Hf Hf Hf Hf Hf O Hf Hf O O O O O O Hf O O Hf O O O Hf O O Hf O O O O O O O O O Mg O O Ti Mg Ti O O O Ti O O O Ti Ti Ti", "tags": "1010111001001001011010101001001001000011101110100000010011100111011000101121211111112112222112121211112112212112222211111121211111112111122111111111111111111111111111", "positions_angstrom": [[3.604, 1.298, 10.012], [4.858, 1.587, 7.657], [4.924, 6.757, 9.536], [4.294, 5.002, 6.735], [0.902, 10.336, 12.17], [3.895, 2.694, 13.428], [3.396, 7.218, 13.995], [9.667, 4.363, 6.14], [8.791, 8.791, 8.283], [0.441, 1.234, 11.399], [9.619, 6.216, 7.803], [8.195, 3.984, 6.76], [4.345, 3.61, 12.157], [8.882, 0.385, 5.188], [7.023, 5.058, 6.404], [8.893, 2.821, 10.696], [2.601, 3.229, 5.924], [3.496, 1.318, 12.691], [8.546, 0.865, 12.379], [2.325, 1.642, 6.024], [3.447, 5.71, 14.508], [7.65, 1.052, 6.034], [1.063, 0.196, 13.766], [9.894, 7.629, 8.539], [4.179, 7.663, 12.667], [5.708, 5.776, 6.992], [1.197, 8.036, 6.264], [9.933, 7.825, 14.624], [0.794, 8.129, 7.861], [0.125, 5.529, 6.709], [4.912, 10.033, 11.477], [8.999, 10.402, 8.289], [2.305, 1.253, 7.628], [2.18, 6.115, 17.021], [0.942, 1.291, 5.282], [7.701, 0.554, 7.586], [5.988, 5.991, 8.58], [3.509, 1.893, 8.534], [5.852, 10.271, 15.629], [5.68, 7.798, 10.528], [5.306, 4.58, 11.332], [0.524, 9.231, 5.411], [5.31, 8.546, 11.92], [3.573, 0.428, 11.367], [7.483, 0.908, 17.147], [8.339, 3.732, 8.357], [0.436, 6.87, 13.818], [3.242, 3.494, 8.544], [4.696, 9.592, 7.1], [5.389, 7.23, 6.33], [7.774, 2.646, 5.981], [4.857, 0.524, 6.399], [4.173, 8.086, 7.008], [8.724, 5.308, 10.535], [3.883, 7.493, 8.502], [3.593, 0.827, 5.415], [8.052, 3.965, 9.953], [3.366, 3.462, 16.732], [9.49, 6.534, 11.254], [1.544, 5.079, 7.369], [6.196, 0.616, 5.501], [2.314, 9.927, 11.454], [0.137, 6.246, 12.349], [10.138, 7.401, 10.085], [0.556, 6.672, 5.643], [9.034, 0.362, 9.817], [1.846, 7.715, 13.754], [10.387, 0.167, 5.768], [2.803, 8.039, 6.147], [2.924, 4.26, 7.139], [9.375, 1.352, 11.043], [10.269, 0.291, 7.379], [4.741, 2.922, 20.201], [8.19, 1.14, 20.846], [5.767, 4.597, 21.826], [4.819, 5.855, 17.358], [1.493, 6.343, 22.803], [7.153, 5.936, 18.982], [0.657, 5.532, 14.733], [1.498, 6.128, 19.015], [6.805, 6.375, 17.063], [4.719, 3.878, 18.083], [5.062, 1.716, 17.541], [8.042, 8.048, 20.925], [9.178, 1.095, 22.581], [-0.12, 2.659, 13.987], [9.647, 9.804, 18.046], [5.766, 1.096, 21.834], [7.964, 2.844, 22.928], [2.822, 8.095, 22.764], [6.655, 6.349, 21.208], [2.869, 7.932, 18.972], [0.213, 4.6, 19.231], [1.493, 9.84, 22.807], [3.777, 8.122, 20.948], [6.656, 2.846, 21.208], [1.054, 2.543, 19.049], [7.962, 6.339, 22.923], [7.201, 2.929, 19.233], [4.73, 6.36, 20.402], [7.123, 10.059, 19.265], [2.278, 6.311, 20.94], [9.18, 4.595, 22.568], [3.783, 9.875, 17.472], [6.382, 2.215, 15.928], [2.818, 1.093, 22.754], [-0.259, 2.837, 21.865], [6.343, 4.002, 16.774], [6.656, 9.847, 21.211], [8.219, 4.612, 20.838], [3.042, 4.596, 19.097], [7.961, 9.841, 22.934], [-0.26, 6.342, 21.867], [-0.26, 9.841, 21.876], [5.765, 8.097, 21.835], [0.453, 4.59, 23.641], [3.782, 4.636, 21.027], [3.722, 1.088, 20.914], [5.878, 10.137, 17.75], [8.622, 4.365, 18.836], [9.56, 4.267, 15.263], [1.421, 1.566, 17.224], [9.178, 8.095, 22.577], [9.714, 9.277, 16.092], [2.82, 4.597, 22.753], [1.21, 9.064, 16.715], [2.856, 1.35, 19.072], [2.254, 9.795, 20.866], [5.673, 8.121, 17.554], [8.34, 9.932, 14.495], [3.726, 7.608, 17.194], [4.72, 9.87, 20.24], [0.452, 1.095, 23.65], [8.691, 0.933, 18.84], [7.897, 8.349, 16.488], [0.816, 3.601, 16.14], [8.69, 5.205, 16.871], [1.492, 2.842, 22.801], [0.451, 8.089, 23.648], [6.078, 5.488, 12.432], [1.029, 9.459, 18.829], [0.324, 7.711, 19.222], [0.245, 0.845, 19.624], [2.206, 2.854, 20.932], [8.49, 5.22, 13.89], [10.109, 0.782, 15.673], [8.322, 7.319, 12.073], [6.472, 3.879, 10.406], [2.841, 0.848, 15.414], [9.587, 2.651, 18.215], [8.496, 9.286, 12.517], [4.338, 5.564, 10.458], [10.314, 9.213, 12.033], [6.847, 8.944, 15.017], [2.189, 9.524, 14.964], [3.267, 1.111, 17.217], [2.552, 3.194, 14.245], [6.5, 6.951, 14.966], [8.117, 2.636, 14.99], [2.326, 4.675, 15.66], [6.534, 8.686, 13.001], [3.754, 8.243, 15.222], [5.147, 2.484, 14.422], [7.278, 6.38, 13.363], [9.158, 1.353, 14.16], [1.262, 1.842, 15.272]]}, "run_times": ["melt and quench of 2 cells with the learned potential PET-MAD, 64 runs (166 atoms): 2,293 to 5,733 s each on 4 vCPUs (AMD EPYC, Intel Xeon).", "r²SCAN relaxation, 127 runs (166 atoms): 90 to 1,188 s each on 16 vCPUs (AMD EPYC, Intel Xeon).", "HSE06 single point, 4 runs (166 atoms): 429 to 590 s each on 16 vCPUs (AMD EPYC)."]}